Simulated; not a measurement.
{"material": "P6₃/mmc Zr₃Al₃C₅(0001) on P6₃/mmc MnAs(10-11)", "family": "joints between two conductors", "design": {"substrate": "MnAs", "film": "Zr3Al3C5", "fit": 1}, "method": "One abrupt interface between two stoichiometric slabs in vacuum, at 0 K, with the film strained to the substrate. Indices are on the axes of each space group's standard setting. Each crystal was relaxed beforehand in r²SCAN+rVV10 in VASP. The learned potential PET-MAD ranked its faces and endings, and with D3 chose the arrangement, and but for magnetic metals and some other magnets set the film's thinning and inner displacements and each slab's far face, which DFT holds as they are. r²SCAN+rVV10 in our DFT code (PAW, 480 eV, dipole correction) relaxed up to 6 Å on each side of the interface, and the same atoms of each slab alone, for up to three pairs of endings. The values are those of the pair with the highest work of separation less the cost of its two cuts, which is the potential's less what the bare slabs gain in DFT.", "check_against_measurements": {"summary": "The works were compared with published values for 30 pairs. The 6 pairs of solid elements, whose values rest on estimated surface energies, were 0.27 J/m² off (root mean square), but the 24 of a metal on a carbide, nitride or boride, mostly measured as liquid drops and then raised by 28% (the median by which the solid metals' calculated surface energies exceed their liquids' measured surface tensions), were 1.3 J/m² too high on average, and their differences hardly beat predicting none (1.15 against 1.26 J/m²). The work functions of 41 faces, nearly all of elements, were 0.31 eV off, and 0.11 eV too low on average. Works between other compounds, and the distance, are unchecked. About a fifth of the library was added after this comparison: most of its magnets, ordered alloys and semimetals, every crystal of over 24 atoms, and those with Pr, Nd or a noble gas.", "properties": {"work of separation": {"bar": "missed, with an error in a change of 1.18 J/m², against a bar of 0.45 and 1.44 for predicting no change", "least_change_taken_as_resolved": "1.45 J/m²"}, "contact potential": {"bar": "missed, with an error in a change of 0.41 eV, against a bar of 0.30 and 0.82 for predicting no change", "least_change_taken_as_resolved": "0.45 eV"}}}, "warnings": ["r²SCAN often makes a magnetic metal's moments too large, as it may MnAs's.", "Nothing tests how far the two crystals would react in time, or whether this interface could be grown. Other faces, endings or oxygen contents can give very different values."], "caution": "Some of these results are doubtful; see the notes after them.", "substrate": {"formula": "MnAs", "space_group": "P6_3/mmc", "lattice_lengths_A": [3.736, 3.736, 5.686], "face": "(10-11)", "cells_in_the_ending": 1, "outer_planes_before_relaxing": "MnAs, As at 0.5 Å, Mn at 1.6 Å, MnAs at 2.9 Å", "on_the_relaxed_bare_face": "each element's outermost atom lies at a depth of 0.0 Å for As and 0.4 Å for Mn", "bare_work_function_eV": 4.9}, "film": {"formula": "Zr3Al3C5", "space_group": "P6_3/mmc", "lattice_lengths_A": [3.344, 3.344, 27.586], "face": "(0001)", "cells_in_the_ending": 1, "outer_planes_before_relaxing": "Al, C at 0.7 Å, Zr at 2.3 Å", "on_the_relaxed_bare_face": "each element's outermost atom lies at a depth of 0.0 Å for Al, 0.6 Å for C and 2.3 Å for Zr", "note": "The lattice lengths are the unstrained crystal's, and the bare levels the strained film's.", "bare_work_function_eV": 3.19}, "fit": "8 cells of Zr₃Al₃C₅(0001) on 3 of MnAs(10-11), with [14-50] along [1-10-1], in 73.3 Å² and 148 atoms; the film is strained by −2.2% and −3.2% in the plane and +1.6% along its normal", "values": {"work_of_separation_J_per_m2": 2.3, "shortest_distance_across_A": 2.45, "contact_potential_eV": -1.71}, "standard_errors": {"work_of_separation_J_per_m2": 0.07, "contact_potential_eV": 0.7, "shortest_distance_across_A": 0.15}, "definitions": {"work_of_separation_J_per_m2": "The energy to part the interface into two relaxed slabs, with the film still strained.", "shortest_distance_across_A": "The shortest distance between an atom of the substrate and one of the film.", "contact_potential_eV": "The film's work function less the substrate's, on the bare faces that join.", "standard_errors": "Rough allowances for tied endings, a field in a slab, charge in r²SCAN's bands or a semimetal's gap on the k-mesh. They aren't statistical, and leave out the method's own error."}, "search": ["the learned potential PET-MAD, with D3's dispersion, relaxed 32 placings of 4 pairs of endings, and has a work of separation of 2.38 J/m² for this one", "MnAs ends, before relaxing and in one cell of its face, in MnAs, As at 0.5 Å, Mn at 1.6 Å, MnAs at 2.9 Å", "Zr₃Al₃C₅ ends, before relaxing and in one cell of its face, in Al, C at 0.7 Å, Zr at 2.3 Å", "the potential has no spin, and was given V in place of Mn", "in the search, magnetic MnAs kept its bulk's structure throughout"], "other_endings": ["in the same DFT with MnAs ending in Mn, MnAs at 1.3 Å, As at 1.6 Å, Mn at 2.8 Å, which ranks 0.05 J/m² behind: contact potential −0.31 eV and work of separation 2.16 J/m², with a bare work function of 3.50 eV for MnAs and C–Mn nearest across (its joined cell's furthest atom, of Mn, moved 0.83 Å)", "in the same DFT with MnAs ending in Mn, MnAs at 1.3 Å, As at 1.6 Å, Mn at 2.8 Å and Zr₃Al₃C₅ ending in AlC, Al at 2.0 Å, C at 2.7 Å, which ranks 0.86 J/m² behind: contact potential +0.61 eV and work of separation 1.35 J/m², with a bare work function of 3.50 eV for MnAs, a bare work function of 4.12 eV for Zr₃Al₃C₅ and C–Mn nearest across (its joined cell's furthest atom, of C, moved 0.79 Å)", "another pair of endings ties with the first, in this ranking or in the potential's alone, so its values could have come first"], "bonding": "shortest distance across 2.45 Å (Al–As, the film's atom first); contacts within 1.17 times their covalent radii and 0.7 Å of both atoms' shortest: Al–As 8.2 per nm² at 2.45–2.80 Å, Al–Mn 2.7 per nm² at 2.59–2.98 Å", "magnetism": ["bulk MnAs is ferromagnetic, with 3.8 µB on Mn and 3.6 µB for each formula unit, which came lowest from 6 collinear starts in VASP's r²SCAN before it was relaxed, by 61 meV for each magnetic atom; longer and non-collinear orders weren't tried, and the real crystal's may differ", "in our DFT code's spheres, which differ from VASP's, its magnetic atoms nearest the interface have 3.3 to 3.7 µB on Mn, against 3.7 µB on Mn at the bare face; inside the slab they have 3.7 µB on Mn", "with spins started as in the bulk, the joined cell has 113.0 µB, and its parts 111.5"], "moments_of_the_structures_atoms_bohr_magnetons": [4.25, -0.17, 3.85, -0.13, 3.65, -0.18, 3.7, -0.17, 3.69, -0.15, 3.7, -0.17, 3.63, -0.17, 3.75, -0.18, 3.62, -0.12, 3.7, -0.11, 4.25, -0.17, 3.85, -0.13, 3.65, -0.17, 3.7, -0.17, 3.69, -0.17, 3.7, -0.17, 3.64, -0.17, 3.78, -0.16, 3.66, -0.16, 3.61, -0.11, 4.25, -0.17, 3.85, -0.14, 3.65, -0.18, 3.7, -0.17, 3.69, -0.16, 3.7, -0.17, 3.64, -0.17, 3.75, -0.15, 3.82, -0.16, 3.32, -0.1, 0.0, 0.0, 0.0, 0.0, 0.0, 0.0, 0.0, 0.0, 0.0, -0.01, 0.01, 0.0, 0.0, 0.0, 0.0, 0.0, -0.0, 0.0, -0.0, 0.01, -0.0, 0.01, 0.0, 0.0, -0.0, 0.0, 0.0, 0.0, 0.0, -0.0, 0.0, -0.0, 0.01, 0.0, 0.0, -0.0, 0.0, 0.0, 0.0, 0.0, 0.0, 0.0, -0.0, -0.0, 0.0, 0.0, 0.0, -0.0, 0.0, -0.0, 0.0, 0.0, 0.0, 0.05, 0.0, 0.0, 0.0, -0.0, 0.0, -0.0, 0.0, 0.0, -0.0, 0.0, -0.01, 0.0, 0.0, 0.0, 0.0, 0.0, 0.0, 0.0, 0.0, 0.0, 0.01, 0.0, 0.0, 0.0, 0.0, 0.0, 0.0, 0.0, 0.0, 0.0, -0.0, 0.0, -0.01, -0.04], "structure": {"cell_A": [[-5.604, -6.542, 0.0], [5.604, -6.542, 0.0], [0.0, 0.0, 40.96]], "symbols": "Mn As Mn As Mn As Mn As Mn As Mn As Mn As Mn As Mn As Mn As Mn As Mn As Mn As Mn As Mn As Mn As Mn As Mn As Mn As Mn As Mn As Mn As Mn As Mn As Mn As Mn As Mn As Mn As Mn As Mn As Al C Al C Zr C Zr C Zr C Al Al C Al C Zr C Zr C Zr C Al Al C Al C Zr C Zr C Zr C Al Al C Al C Zr C Zr C Zr C Al Al C Al C Zr C Zr C Zr C Al Al C Al C Zr C Zr C Zr C Al Al C Al C Zr C Zr C Zr C Al Al C Al C Zr C Zr C Zr C Al", "substrate_atoms": 60, "positions_from_the_learned_potential_A": [[0.0, -1.46, 6.81], [-1.87, -5.7, 7.98], [0.0, -3.93, 8.21], [3.74, -8.7, 8.45], [0.0, -6.4, 9.62], [0.0, -4.1, 10.79], [-1.87, -2.33, 11.03], [-0.0, -0.56, 11.26], [-1.87, -4.8, 12.43], [-1.87, -2.5, 13.6], [0.0, -0.73, 13.84], [-0.0, -5.5, 14.07], [0.0, -3.2, 15.24], [0.0, -0.9, 16.42], [0.0, -5.67, 16.65], [-1.87, -3.9, 16.88], [3.74, -8.14, 18.06], [0.0, -5.84, 19.23], [-1.87, -4.07, 19.46], [-0.0, -2.3, 19.7], [-1.87, -8.0, 6.81], [1.87, -5.7, 7.98], [-1.87, -10.47, 8.21], [-3.74, -8.7, 8.45], [3.74, -6.4, 9.62], [-1.87, -10.64, 10.79], [1.87, -2.33, 11.03], [-1.87, -7.1, 11.26], [1.87, -4.8, 12.43], [1.87, -2.5, 13.6], [-1.87, -7.27, 13.84], [3.74, -5.5, 14.07], [-1.87, -9.74, 15.24], [-1.87, -7.44, 16.42], [3.74, -5.67, 16.65], [1.87, -3.9, 16.88], [-3.74, -8.14, 18.06], [3.74, -5.84, 19.23], [1.87, -4.07, 19.46], [-1.87, -8.84, 19.7], [1.87, -8.0, 6.81], [0.0, -12.24, 7.98], [1.87, -10.47, 8.21], [-0.0, -8.7, 8.45], [-3.74, -6.4, 9.62], [1.87, -10.64, 10.79], [0.0, -8.87, 11.03], [1.87, -7.1, 11.26], [0.0, -11.34, 12.43], [0.0, -9.04, 13.6], [1.87, -7.27, 13.84], [-3.74, -5.5, 14.07], [1.87, -9.74, 15.24], [1.87, -7.44, 16.42], [-3.74, -5.67, 16.65], [-0.0, -10.44, 16.88], [0.0, -8.14, 18.06], [-3.74, -5.84, 19.23], [0.0, -10.61, 19.46], [1.87, -8.84, 19.7], [1.6, -9.38, 34.15], [2.52, -7.74, 33.9], [2.53, -7.74, 31.94], [1.6, -9.38, 31.04], [0.66, -7.74, 29.6], [2.53, -7.74, 28.32], [1.6, -9.38, 26.91], [0.66, -7.73, 25.52], [2.54, -7.75, 24.2], [1.61, -9.4, 22.84], [0.73, -7.79, 21.88], [-1.2, -7.74, 34.15], [-0.28, -6.11, 33.9], [-0.28, -6.1, 31.94], [-1.21, -7.74, 31.04], [-2.14, -6.11, 29.6], [-0.27, -6.11, 28.32], [-1.2, -7.74, 26.9], [-2.12, -6.11, 25.5], [-0.26, -6.11, 24.16], [-1.17, -7.72, 22.65], [-2.16, -6.1, 21.81], [4.4, -7.74, 34.15], [-0.28, -12.65, 33.9], [-0.28, -12.65, 31.94], [4.4, -7.74, 31.04], [3.46, -6.11, 29.6], [-0.27, -12.65, 28.32], [4.4, -7.74, 26.9], [3.47, -6.11, 25.52], [-0.27, -12.65, 24.19], [4.37, -7.72, 22.66], [3.47, -6.06, 21.86], [1.6, -6.11, 34.15], [2.52, -4.47, 33.9], [2.53, -4.47, 31.94], [1.6, -6.11, 31.04], [0.66, -4.47, 29.6], [2.53, -4.47, 28.32], [1.6, -6.11, 26.9], [0.66, -4.47, 25.5], [2.53, -4.48, 24.22], [1.61, -6.12, 22.65], [0.68, -4.48, 21.84], [-1.2, -4.47, 34.15], [-0.28, -2.84, 33.9], [-0.28, -2.83, 31.94], [-1.21, -4.47, 31.04], [-2.14, -2.84, 29.6], [-0.27, -2.84, 28.32], [-1.2, -4.47, 26.89], [-2.13, -2.84, 25.51], [-0.26, -2.84, 24.17], [-1.21, -4.47, 22.57], [-2.18, -2.8, 21.89], [-1.2, -11.01, 34.15], [-0.28, -9.38, 33.9], [-0.28, -9.37, 31.94], [-1.21, -11.01, 31.04], [-2.14, -9.38, 29.6], [-0.27, -9.38, 28.32], [-1.2, -11.01, 26.91], [-2.14, -9.38, 25.52], [-0.24, -9.38, 24.21], [-1.2, -11.01, 22.72], [-2.12, -9.39, 22.0], [1.6, -2.84, 34.15], [-3.08, -7.74, 33.9], [-3.08, -7.74, 31.94], [1.6, -2.83, 31.04], [0.66, -1.2, 29.6], [-3.07, -7.74, 28.32], [1.6, -2.83, 26.9], [0.67, -1.21, 25.5], [-3.06, -7.73, 24.19], [1.6, -2.84, 22.73], [0.64, -1.22, 21.88], [-4.01, -6.11, 34.15], [-3.08, -4.47, 33.9], [-3.08, -4.47, 31.94], [-4.01, -6.11, 31.04], [0.66, -11.01, 29.6], [-3.07, -4.47, 28.32], [-4.0, -6.11, 26.9], [0.68, -11.02, 25.52], [-3.06, -4.47, 24.19], [-4.0, -6.15, 22.67], [0.7, -11.02, 21.93]], "relaxed_positions_A": [[0.0, -1.46, 6.81], [-1.87, -5.7, 7.98], [0.0, -3.93, 8.21], [3.74, -8.7, 8.45], [0.0, -6.4, 9.62], [0.0, -4.1, 10.79], [-1.87, -2.33, 11.03], [0.0, -0.56, 11.26], [-1.87, -4.8, 12.43], [-1.87, -2.5, 13.6], [0.0, -0.73, 13.84], [0.0, -5.5, 14.07], [-0.02, -3.21, 15.21], [0.01, -0.92, 16.43], [0.0, -5.68, 16.71], [-1.86, -3.91, 16.85], [3.72, -8.17, 18.06], [-0.03, -5.97, 19.39], [-1.82, -4.23, 19.37], [0.0, -2.4, 19.6], [-1.87, -8.0, 6.81], [1.87, -5.7, 7.98], [-1.87, -10.47, 8.21], [-3.74, -8.7, 8.45], [3.74, -6.4, 9.62], [-1.87, -10.64, 10.79], [1.87, -2.33, 11.03], [-1.87, -7.1, 11.26], [1.87, -4.8, 12.43], [1.87, -2.5, 13.6], [-1.87, -7.27, 13.84], [3.74, -5.5, 14.07], [-1.85, -9.76, 15.2], [-1.86, -7.47, 16.43], [3.72, -5.7, 16.67], [1.86, -3.9, 16.76], [-3.69, -8.2, 18.09], [3.74, -5.96, 19.39], [1.81, -4.32, 19.21], [-1.89, -9.26, 19.55], [1.87, -8.0, 6.81], [0.0, -12.24, 7.98], [1.87, -10.47, 8.21], [0.0, -8.7, 8.45], [-3.74, -6.4, 9.62], [1.87, -10.64, 10.79], [0.0, -8.87, 11.03], [1.87, -7.1, 11.26], [0.0, -11.34, 12.43], [0.0, -9.04, 13.6], [1.87, -7.27, 13.84], [-3.74, -5.5, 14.07], [1.88, -9.76, 15.22], [1.86, -7.47, 16.43], [-3.7, -5.7, 16.69], [0.02, -10.47, 16.8], [-0.02, -8.21, 18.12], [-3.65, -5.98, 19.38], [0.08, -10.89, 19.26], [1.9, -9.02, 19.67], [1.13, -9.49, 34.12], [2.06, -7.85, 33.87], [2.06, -7.85, 31.9], [1.13, -9.49, 31.0], [0.2, -7.85, 29.56], [2.07, -7.85, 28.28], [1.14, -9.49, 26.88], [0.2, -7.84, 25.49], [2.07, -7.85, 24.19], [1.12, -9.48, 22.75], [0.25, -7.85, 21.83], [-1.67, -7.85, 34.12], [-0.74, -6.22, 33.87], [-0.74, -6.22, 31.9], [-1.67, -7.85, 31.0], [-2.61, -6.22, 29.56], [-0.73, -6.22, 28.28], [-1.67, -7.85, 26.87], [-2.59, -6.22, 25.47], [-0.72, -6.22, 24.16], [-1.64, -7.81, 22.62], [-2.63, -6.22, 21.81], [3.94, -7.85, 34.12], [-0.74, -12.76, 33.87], [-0.74, -12.76, 31.9], [3.93, -7.85, 31.0], [3.0, -6.22, 29.56], [-0.73, -12.76, 28.28], [3.94, -7.86, 26.88], [3.01, -6.22, 25.5], [-0.73, -12.76, 24.17], [3.94, -7.84, 22.67], [3.05, -6.2, 21.85], [1.13, -6.22, 34.12], [2.06, -4.58, 33.87], [2.06, -4.58, 31.9], [1.13, -6.22, 31.0], [0.2, -4.58, 29.56], [2.07, -4.58, 28.28], [1.14, -6.22, 26.88], [0.2, -4.58, 25.47], [2.08, -4.58, 24.18], [1.17, -6.22, 22.63], [0.23, -4.6, 21.82], [-1.67, -4.58, 34.12], [-0.74, -2.95, 33.87], [-0.74, -2.94, 31.9], [-1.67, -4.58, 31.0], [-2.61, -2.95, 29.56], [-0.73, -2.95, 28.28], [-1.67, -4.58, 26.87], [-2.59, -2.95, 25.48], [-0.72, -2.94, 24.17], [-1.67, -4.57, 22.54], [-2.64, -2.89, 21.9], [-1.67, -11.12, 34.12], [-0.74, -9.49, 33.87], [-0.74, -9.49, 31.9], [-1.67, -11.12, 31.0], [-2.61, -9.49, 29.56], [-0.73, -9.49, 28.28], [-1.66, -11.12, 26.88], [-2.6, -9.49, 25.49], [-0.72, -9.49, 24.17], [-1.66, -11.12, 22.72], [-2.56, -9.49, 21.91], [1.13, -2.95, 34.12], [-3.55, -7.85, 33.87], [-3.54, -7.85, 31.9], [1.13, -2.95, 31.0], [0.2, -1.31, 29.56], [-3.54, -7.85, 28.28], [1.14, -2.95, 26.88], [0.21, -1.32, 25.48], [-3.53, -7.85, 24.16], [1.16, -2.97, 22.67], [0.19, -1.34, 21.86], [-4.47, -6.22, 34.12], [-3.55, -4.58, 33.87], [-3.54, -4.58, 31.9], [-4.47, -6.22, 31.0], [0.2, -11.12, 29.56], [-3.54, -4.58, 28.28], [-4.47, -6.22, 26.87], [0.21, -11.12, 25.49], [-3.55, -4.58, 24.15], [-4.48, -6.23, 22.66], [0.18, -11.11, 21.84]], "largest_force_eV_per_A": 0.074}, "notes_on_the_results": {"warnings": ["Zr₃Al₃C₅ has few states at its Fermi level, which its faces, strain or doping can therefore move, and it's calculated without spin–orbit coupling."]}, "run_times": ["structure search with the learned potential PET-MAD and D3 (148 atoms): 201 s on 16 vCPUs (Intel Xeon).", "r²SCAN+rVV10 relaxation of a slab in our DFT code, 8 runs (60 to 148 atoms): 64 to 1,846 s each on 16 vCPUs (AMD EPYC, Intel Xeon).", "r²SCAN+rVV10 single point of a slab in our DFT code, 3 runs (148 atoms): 493 to 549 s each on 60 vCPUs (AMD EPYC, Intel Xeon).", "r²SCAN+rVV10 single point of a slab in our DFT code, 4 runs (60 to 88 atoms): 38 to 214 s each on 16 vCPUs (AMD EPYC, Intel Xeon)."]}